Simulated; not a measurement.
{"formula": "PtSbS4", "space_group": "C2/m", "property": "plasma frequency and Fermi velocity", "method": {"name": "r²SCAN+rVV10", "program": "The DFT code and BoltzTraP2 26.3.1", "known_error": "In our tests on 28 metals, its plasma frequencies missed the measured ones by 13% in the median and were mostly too high, most of all in the magnets Fe and FeSn, at 1.7 and 2.6 times the measured."}, "notes": ["BoltzTraP2 interpolated the bands from 482 irreducible k-points. The sums over the Fermi surface are at 300 K, without spin–orbit coupling. The plasma frequency is Drude's, unscreened. All electrons are taken to have one mean free path λ, which isn't calculated. Correlations that make electrons heavier are left out."], "values": {"plasma_frequency_eV": 2.0, "rms_fermi_velocity_1e5_m_per_s": 2.2, "resistivity_times_mean_free_path_1e-16_ohm_m2": 28.2, "lowest_plasma_frequency_eV": 1.36, "highest_plasma_frequency_eV": 2.28, "resistivity_times_mean_free_path_along_best_axis_1e-16_ohm_m2": 21.8, "resistivity_times_mean_free_path_along_worst_axis_1e-16_ohm_m2": 54.9}, "structure": {"cell": {"a": 11.545, "b": 3.603, "c": 6.229, "beta": 100.82}, "sites": [["Pt", "2a", 0, 0, 0], ["Sb", "2d", 0, 0.5, 0.5], ["S", "4i", 0.1284, 0, 0.3496], ["S", "4i", 0.3814, 0, 0.0982]], "relaxed_in": "r²SCAN+rVV10", "starting_structure": "a calculated one from the Alexandria database"}, "ground_state": {"method": "r²SCAN+rVV10", "program": "dft", "energy_above_hull_meV_per_atom": 77, "magnetic_order": "none"}, "notes_on_the_results": {"notes": ["The plasma frequency is 2.28 eV along b, 2.24 at 7° from c and 1.36 at 7° from the normal to the bc plane, with a root mean square of 2.00. On their own k-mesh, these sums have 0.67 states per eV and atom at the Fermi level.", "The resistivity times λ is 21.8 × 10⁻¹⁶ Ω m² along b, 23.6 at 8° from c and 54.9 at 8° from the normal to the bc plane, with a harmonic mean of 28.2."]}, "run_times": {"this_property": ["r²SCAN+rVV10 single point with band energies, 3 runs (6 atoms, 432 k-points): from 8 s (bands at 482 k-points) to 13 s (bands at 320 k-points) on 16 vCPUs, summing to 30 s.", "BoltzTraP2, band interpolation and Boltzmann transport, 2 runs (6 atoms, 2 bands): 2 s (181 irreducible k-points) and 2 s (482 irreducible k-points) on 4 vCPUs (AMD EPYC).", "Together these used 8.3 vCPU-minutes."]}}